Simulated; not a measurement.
{"formula": "In4SbAs3", "space_group": "P-43m", "property": "plasma frequency and Fermi velocity", "method": {"name": "r²SCAN+rVV10", "program": "The DFT code and BoltzTraP2 26.3.1", "known_error": "In our tests on 28 metals, its plasma frequencies missed the measured ones by 13% in the median and were mostly too high, most of all in the magnets Fe and FeSn, at 1.7 and 2.6 times the measured."}, "caution": "Some of these results are doubtful; see the notes after them.", "values": {"plasma_frequency_eV": null, "rms_fermi_velocity_1e5_m_per_s": null, "resistivity_times_mean_free_path_1e-16_ohm_m2": null}, "structure": {"cell": {"a": 6.195}, "sites": [["In", "4e", 0.2582, 0.2582, 0.2582], ["Sb", "1a", 0, 0, 0], ["As", "3c", 0, 0.5, 0.5]], "relaxed_in": "r²SCAN+rVV10", "starting_structure": "an ordered model of a disordered alloy, made by putting other elements into a structure from the Materials Project or the Crystallography Open Database and relaxing it with the learned potential PET-OMat"}, "ground_state": {"method": "r²SCAN+rVV10", "program": "dft", "energy_above_hull_meV_per_atom": 18, "magnetic_order": "none"}, "notes_on_the_results": {"notes": ["BoltzTraP2 interpolated the bands from 10912 irreducible k-points. The sums over the Fermi surface are at 300 K, without spin–orbit coupling. The plasma frequency is Drude's, unscreened. All electrons are taken to have one mean free path λ, which isn't calculated. Correlations that make electrons heavier are left out. The figures below failed a check, so they are only a guide, and aren't given as values.", "The plasma frequency is 0.15 eV in all directions. The root-mean-square velocity is 5.71 × 10⁵ m/s.", "The resistivity times λ is 17000 × 10⁻¹⁶ Ω m² in all directions. A product of over 999 isn't given as a value, since it is only rough, and the k-mesh's noise can make it far too low.", "With under 0.02 states per eV and atom at the Fermi level the sums are unsure, since the k-meshes may miss or misjudge such small pockets of carriers. The valence and conduction bands overlap by next to nothing, if at all, so the number of carriers depends strongly on the temperature.", "A plasma frequency under 0.2 eV may be mostly the k-mesh's noise.", "The remaining notes are on the crystal's structure and ground state.", "The ground state's bands, in r²SCAN+rVV10, touch or overlap only slightly, and that functional can close a real gap."]}, "run_times": {"this_property": ["r²SCAN+rVV10 single point with band energies, 2 runs (8 atoms, 256 k-points): 12 s (bands at 28 k-points) and 17 s (bands at 44 k-points) on 4 vCPUs (AMD EPYC).", "r²SCAN+rVV10 single point with band energies, 18 runs (8 atoms, 256 k-points): from 9 s (bands at 110 k-points) to 87 s (bands at 2,182 k-points) on 16 vCPUs (AMD EPYC), summing to 12 min.", "BoltzTraP2, band interpolation and Boltzmann transport, 6 runs (8 atoms, 4 bands): from 3 s (28 irreducible k-points) to 36 s (1,496 irreducible k-points) on 4 vCPUs, summing to 55 s.", "BoltzTraP2, band interpolation and Boltzmann transport, 2 runs (8 atoms, 4 bands): 2.6 min (4,048 irreducible k-points) and 20 min (10,912 irreducible k-points) on 32 vCPUs.", "Together these used 15 vCPU-hours."]}}